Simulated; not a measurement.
{"formula": "YNi2B2C", "space_group": "I4/mmm", "property": "plasma frequency and Fermi velocity", "method": {"name": "r²SCAN", "program": "The DFT code and BoltzTraP2 26.3.1", "known_error": "In our tests on 28 metals, its plasma frequencies missed the measured ones by 13% in the median and were mostly too high, most of all in the magnets Fe and FeSn, at 1.7 and 2.6 times the measured."}, "notes": ["BoltzTraP2 interpolated the bands from 712 irreducible k-points. The sums over the Fermi surface are at 300 K, without spin–orbit coupling. The plasma frequency is Drude's, unscreened. All electrons are taken to have one mean free path λ, which isn't calculated. Correlations that make electrons heavier are left out."], "structure": {"cell": {"a": 3.519, "c": 10.404}, "sites": [["Y", "2a", 0, 0, 0], ["Ni", "4d", 0, 0.5, 0.25], ["B", "4e", 0, 0, 0.3565], ["C", "2b", 0, 0, 0.5]], "relaxed_in": "r²SCAN", "starting_structure": "a calculated one from the Materials Project"}, "values": {"plasma_frequency_eV": 4.72, "rms_fermi_velocity_1e5_m_per_s": 3.97, "resistivity_times_mean_free_path_1e-16_ohm_m2": 9.99, "lowest_plasma_frequency_eV": 4.31, "highest_plasma_frequency_eV": 4.92, "resistivity_times_mean_free_path_along_best_axis_1e-16_ohm_m2": 9.29, "resistivity_times_mean_free_path_along_worst_axis_1e-16_ohm_m2": 11.8}, "measured": ["The measured plasma energy is 4.25 eV, by reflectance and electron energy loss (quoted by Gonnelli et al., arXiv:cond-mat/0007033, 2000).", "Measured: plasma energy 4.25 eV (reflectance and EELS)."], "ground_state": {"method": "r²SCAN", "program": "dft", "energy_above_hull_meV_per_atom": 0, "magnetic_order": "none"}, "notes_on_the_results": {"notes": ["The plasma frequency is 4.92 eV in the ab plane and 4.31 along c, with a root mean square of 4.72.", "The resistivity times λ is 9.29 × 10⁻¹⁶ Ω m² in the ab plane and 11.8 along c, with a harmonic mean of 9.99."]}, "run_times": {"this_property": ["r²SCAN single point with band energies, 4 runs (6 atoms, 800 k-points): from 5 s (bands at 108 k-points) to 8 s (bands at 320 k-points) on 4 vCPUs (AMD EPYC), summing to 27 s.", "r²SCAN single point with band energies (6 atoms, 800 k-points, bands at 712 k-points): 10 s on 16 vCPUs (Intel Xeon).", "BoltzTraP2, band interpolation and Boltzmann transport, 3 runs (6 atoms, 4 bands): from 4 s (108 irreducible k-points) to 6 s (712 irreducible k-points) on 4 vCPUs (AMD EPYC), summing to 15 s.", "Together these used 5.5 vCPU-minutes."]}}